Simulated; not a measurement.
{"material": "amorphous Si₉₅Zr₅ oxide", "nominal_atomic_percent": {"O": 66.67, "Si": 31.67, "Zr": 1.67}, "how_its_cells_were_made": "The learned potential PET-MAD-S 1.6 cooled 6 melts of about 99 atoms (starting temperature 4400 to 4500 K) at 96 to 99 K/ps, with its pressure corrected to DFT's, to 45% of their starting temperature, and then to 300 K in a few ps. VASP, in r²SCAN+rVV10 without spin, then relaxed each glass's atoms and volume at 0 K. Springs kept the hot anions from pairing. So fast a quench leaves more disorder than a real glass has, and the composition may really crystallise or unmix.", "cell": "Number 2 of 6. One cell's values scatter about the glass's.", "atoms_in_the_cell": {"O": 66, "Si": 32, "Zr": 1}, "structure": {"method": "A learned potential's quench, last relaxed in r²SCAN+rVV10 by our DFT code.", "cubic_cell_side_angstrom": 11.47, "positions_angstrom": {"O": [[7.56, 7.21, 1.78], [7.52, 11.15, 11.15], [2.57, 5.44, 3.86], [0.43, 0.85, 4.8], [0.75, 7.01, 2.41], [3.58, 3.55, 1.75], [1.19, 11.43, 0.22], [8.73, 1.08, 9.44], [1.5, 10.4, 9.31], [6.81, 2.24, 10.95], [0.21, 8.45, 8.34], [8.59, 9.35, 1.05], [4.42, 6.04, 5.49], [8.3, 0.51, 6.99], [6.13, 9.98, 7.32], [1.64, 3.09, 5.74], [1.0, 10.34, 6.68], [3.73, 10.43, 11.07], [0.9, 9.82, 4.12], [9.19, 5.0, 7.01], [0.03, 9.16, 1.1], [1.34, 2.93, 8.31], [3.71, 2.4, 7.18], [7.88, 8.14, 8.03], [1.59, 2.52, 0.48], [10.06, 6.91, 0.73], [7.79, 7.28, 10.65], [3.91, 7.92, 11.3], [5.0, 5.29, 3.02], [10.4, 2.01, 7.7], [7.4, 9.59, 3.25], [9.21, 9.29, 9.96], [10.66, 4.21, 9.13], [9.71, 6.67, 9.08], [4.35, 3.47, 4.83], [3.05, 6.02, 1.31], [8.11, 9.5, 5.73], [11.47, 1.8, 10.11], [9.84, 10.59, 4.21], [5.84, 9.19, 1.07], [6.57, 5.1, 6.61], [6.16, 0.45, 9.09], [11.35, 0.03, 2.36], [1.77, 2.26, 3.16], [10.13, 11.15, 0.05], [5.76, 1.37, 5.95], [4.8, 6.55, 8.03], [3.2, 1.13, 4.99], [2.93, 4.81, 7.6], [7.67, 0.46, 4.55], [10.95, 8.28, 5.88], [2.66, 1.12, 10.0], [10.5, 10.93, 8.25], [5.39, 5.06, 0.37], [8.16, 5.0, 0.21], [6.27, 7.67, 6.09], [5.0, 4.29, 9.33], [1.21, 7.18, 11.37], [0.08, 5.96, 7.37], [7.84, 2.89, 6.1], [5.72, 9.36, 9.86], [7.63, 3.85, 8.69], [1.78, 7.89, 6.2], [2.99, 5.89, 9.97], [1.06, 4.46, 1.98], [3.92, 10.75, 8.49]], "Si": [[11.4, 10.76, 0.94], [2.77, 6.81, 11.25], [1.34, 1.37, 10.9], [1.77, 5.79, 2.51], [2.01, 3.14, 1.86], [8.43, 6.54, 0.53], [7.28, 0.94, 10.15], [1.74, 1.82, 4.71], [11.3, 2.76, 8.82], [7.12, 8.83, 6.79], [8.84, 10.24, 11.22], [4.33, 2.07, 5.72], [11.33, 11.09, 3.9], [4.1, 5.0, 4.35], [5.54, 6.34, 6.6], [5.5, 10.5, 8.69], [4.85, 9.24, 11.24], [7.39, 1.33, 5.9], [0.38, 7.48, 7.03], [7.79, 4.17, 7.13], [2.95, 11.02, 9.74], [4.43, 4.91, 1.57], [8.24, 10.4, 4.4], [10.22, 5.44, 8.17], [3.96, 5.34, 8.76], [0.41, 10.07, 8.18], [0.05, 7.56, 1.01], [9.49, 0.72, 8.07], [2.39, 3.34, 7.2], [7.27, 8.82, 1.82], [8.66, 7.86, 9.41], [0.87, 9.14, 5.57]], "Zr": [[6.7, 4.14, 10.47]]}}, "density": {"method": "The volume that VASP's r²SCAN+rVV10 gave after the learned potential's quench.", "known_error": "It was 4% from the measured density (root mean square) in 45 oxide glasses and dense films.", "g_per_cm3": 2.25}, "thermal_conductivity": {"method": "Calculated by the harmonic theory of Allen and Feldman, in r²SCAN+rVV10 without spin, by our plane-wave PAW DFT code. That relaxed the cell's atoms again at its volume, to 0.003 eV/Å, and found its force constants by perturbation theory, at 500 eV and Γ. They were interpolated to 4×4×4 wavevectors, with the long-ranged forces of the Born charges. A mode's diffusivity sums its couplings to the others by the heat flux, and we gave that sum's delta function a Gaussian's standard deviation of 1.5 meV, which is four spacings of the lower half of the modes. The modes have Bose–Einstein statistics, and the structure is frozen at every temperature. Anharmonicity, the long free paths of sound waves, any electrons' heat and a film's interfaces are left out.", "known_error": "It usually reads low, and it failed its check on films. For about 55 bulk oxide glasses at room temperature, it gave a median 0.8 of the measured value, and 0.65 to 1.1 for eight in ten. About a quarter of those were measured as diffusivities, which we multiplied by our own heat capacities. For 19 oxide and nitride films the median was 0.8 too, but that range was 0.5 to 1.6, and it predicted the changes between one laboratory's films no better than assuming none. In–Zn and In–Ga–Zn oxides read 0.45 to 0.75, and no oxide of Hf or Zr could be checked. Other temperatures are nearly unchecked, and the cold values can be much lower still, as Si₃N₄'s was at 100 K.", "at_300_k_w_per_m_k": 0.839, "along_x_y_and_z_at_300_k_w_per_m_k": [0.86, 0.837, 0.82], "by_temperature_w_per_m_k": {"100 K": 0.411, "150 K": 0.574, "200 K": 0.69, "250 K": 0.775, "300 K": 0.839, "400 K": 0.928, "500 K": 0.985, "600 K": 1.02}}, "dielectric_response": {"method": "Perturbation theory in r²SCAN+rVV10 by our DFT code, on a shifted 2×2×2 mesh, with the ions' part from the harmonic modes at Γ. One soft mode can dominate that part in a cell.", "known_error": "These weren't themselves checked against measurements. In 356 oxide cells both constants were a median 2% above those of a method in VASP, whose static constant erred by about 25% against measured oxides. That one was 1.6 to 1.8 times too high for five of nine films with much La or Zr, and only 0.4 to 0.6 of the four highest measured constants, those of Nb₂O₅, SrTa₂O₆, LaLuO₃ and a bismuth borate.", "electronic_dielectric_constant": 2.17, "static_dielectric_constant": 3.91, "mean_born_charges_e": {"O": -1.61, "Si": 3.19, "Zr": 4.29}}, "run_times": ["r²SCAN+rVV10 relaxation, perturbation theory with a field and Allen–Feldman sums in our DFT code (99 atoms): 656 s on 16 vCPUs (AMD EPYC)."]}